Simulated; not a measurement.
{"formula": "Ru5GeSi4", "space_group": "P4/mmm", "property": "orbital make-up of the electronic states", "method": {"name": "r²SCAN, with Löwdin's projections of the states", "program": "our DFT code", "known_error": "In our tests on 61 crystals, our DFT code and VASP agreed within 0.05 eV on a centre and 1 point on a share nine times in ten, but another choice of orbitals often changes a share by 10 to 60% of itself, and typically moves a centre by 0.1 eV, or by 0.3 for an early metal's d and 0.7 for a metal's p."}, "notes": ["Our DFT code projects the states on free atoms' orbitals, made orthogonal by Löwdin's method, and our own script averages over energy, so counts and shares are approximate.", "A shell's centre is the mean energy of the middle 80% of its filled states, over all its element's atoms, and its marks are the means around their 10% and 90% points. Its count includes its share of the bonds, so a formally empty shell has one too.", "Energies are from the Fermi level, and states are counted down to −12 eV, or −17 for Ge 4s, Ge 4p and Si 3p. A shell may have gaps between its marks, so its centre is a mean and needn't be a level. Weight in a distant band can pull a mark far out, and the centre too.", "Densities of states are of both spins, and are converged to about 5%, except beside narrow peaks and in dips. Those at the Fermi level are averaged over about 0.1 eV, so beside a steep edge they take in its tail.", "The rest of the states lies in shells that aren't named, such as most elements' outer s, or in no orbital, as between the atoms. Most metals' empty p shells aren't projected on, so their neighbours' counts and shares take in part of that weight."], "structure": {"cell": {"a": 2.929, "c": 14.698}, "sites": [["Ru", "1a", 0, 0, 0], ["Ru", "2g", 0, 0, 0.1974], ["Ru", "2g", 0, 0, 0.3943], ["Ge", "1d", 0.5, 0.5, 0.5], ["Si", "2h", 0.5, 0.5, 0.099], ["Si", "2h", 0.5, 0.5, 0.297]], "relaxed_in": "r²SCAN", "starting_structure": "a calculated one from the Alexandria database"}, "values": {"filled_shells": {"Ru 4d": {"electrons_per_atom": 7.6, "centre_eV": -3.56, "lower_mark_eV": -7.2, "upper_mark_eV": -1.5}, "Ge 4s": {"electrons_per_atom": 1.3, "centre_eV": -10.21, "lower_mark_eV": -12.8, "upper_mark_eV": -3.1}, "Ge 4p": {"electrons_per_atom": 2.5, "centre_eV": -5.52, "lower_mark_eV": -9.6, "upper_mark_eV": -2.0}, "Si 3p": {"electrons_per_atom": 2.5, "centre_eV": -5.61, "lower_mark_eV": -9.4, "upper_mark_eV": -2.2}}, "states_at_the_fermi_level_per_eV_per_atom": 0.14, "mean_states_per_eV_per_atom_in_ranges_from_the_fermi_level": {"−1.5 to 0 eV": 0.33, "−0.3 to 0 eV": 0.13, "0 to 0.3 eV": 0.15, "0 to 1.5 eV": 0.56}, "shares_at_the_fermi_level_percent": {"Ru 4d": 47, "Si 3p": 17, "Ge 4p": 6, "Ge 4s": 4, "the rest": 26}, "states_at_the_fermi_level_per_eV_per_atom_of_its_element": {"Ru 4d": 0.13, "Ge 4s": 0.061, "Ge 4p": 0.09, "Si 3p": 0.06}}, "ground_state": {"method": "r²SCAN", "program": "our DFT code", "energy_above_hull_meV_per_atom": 25, "magnetic_order": "none"}, "notes_on_the_results": {"notes": ["Within 1.5 eV of the Fermi level the density of states, per eV and atom and averaged over about 0.1 eV, is highest (1.16) at +1.05 eV. It stays above half of that from +0.68 to +1.38 eV. Within 1.5 eV of the Fermi level it is lowest (0.12) at −0.10 eV."]}, "run_times": {"this_property": ["Our DFT code, r²SCAN single point with density of states (10 atoms, 432 k-points, 2,420-point k-mesh for the density of states): 19 s on 16 vCPUs (AMD EPYC)."]}}